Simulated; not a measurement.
{"formula": "CsYBeSe3", "space_group": "Cmcm", "property": "electric field gradients and quadrupole couplings", "method": {"name": "r²SCAN+rVV10", "program": "dft", "known_error": "In our tests on 74 crystals, 83 quadrupole couplings of various elements lay typically 10% from the measured ones, and within 25% four times in five, though small ones can be far off."}, "notes": ["The gradients are for atoms at rest. Vzz is the tensor's principal value of largest size. A coupling is the size of eQVzz/h, for the isotope's tabulated quadrupole moment Q (Stone, IAEA, INDC(NDS)-0833, 2021). A site's number counts its element's sites in the structure's order.", "The remaining notes are on the crystal's structure and ground state.", "The gap in r²SCAN+rVV10 is typically 20 to 30% too narrow, by our tests."], "caution": "Some of these results are doubtful; see the notes after them.", "structure": {"cell": {"a": 4.027, "b": 15.787, "c": 10.791}, "sites": [["Cs", "4c", 0, 0.2633, 0.25], ["Y", "4a", 0, 0, 0], ["Be", "4c", 0, 0.5421, 0.25], ["Se", "4c", 0, 0.9526, 0.25], ["Se", "8f", 0, 0.3839, 0.5743]], "relaxed_in": "r²SCAN+rVV10", "starting_structure": "a calculated one, made by putting other elements into a structure from the Materials Project or the Crystallography Open Database and relaxing it with the learned potential PET-OMat"}, "values": {"sites": {"Cs": {"Vzz_1e21_V_per_m2": -6.41, "asymmetry": 0.9, "isotope": "133Cs", "quadrupole_coupling_size_MHz": 0.531, "highest_NQR_line_MHz": 0.104}, "Y": {"Vzz_1e21_V_per_m2": 3.28, "asymmetry": 0.34}, "Be": {"Vzz_1e21_V_per_m2": -0.37, "asymmetry": 0.45, "Vzz_axis": "along c", "isotope": "9Be", "quadrupole_coupling_size_MHz": 0.475, "highest_NQR_line_MHz": 0.246}, "Se1": {"Vzz_1e21_V_per_m2": 12.5, "asymmetry": 0.39}, "Se2": {"Vzz_1e21_V_per_m2": 11.1, "asymmetry": 0.21}}}, "ground_state": {"method": "r²SCAN+rVV10", "program": "dft", "energy_above_hull_meV_per_atom": 18, "magnetic_order": "none"}, "notes_on_the_results": {"notes": ["Where the asymmetry is near 1, Vzz's sign and axis say little."]}, "run_times": {"this_property": ["r²SCAN+rVV10 single point with electric field gradients (12 atoms, 120 k-points): 17 s on 4 vCPUs (AMD EPYC)."]}}